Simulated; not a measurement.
{"formula": "AcScF6", "space_group": "R-3", "property": "point defect", "of": {"defect": "F vacancy"}, "method": {"name": "r²SCAN supercell at one k-point, searched from several starting structures in PBEsol, corrected for its size, and set against HSE06's band edges", "program": "VASP 6.6.1, with our DFT code for the band edges and the permittivity, and pydefect 0.10.1 for the correction", "known_error": "Seven anion vacancies' levels were 0.6 eV from measured ones on average; formation energies were 0.5 eV off for Schottky and Frenkel pairs, nearly all in halides, and a like calculation of neutral oxygen vacancies was 0.8 eV off."}, "notes": ["Charges from +1 to −1 were calculated, in a supercell of 48 atoms whose images lie 10.6 Å apart. There, at one mean-value k-point, away from Γ, VASP relaxed seven defect structures with PBEsol, and then, with r²SCAN, the best at each charge that the defect held. A relaxation stops, often at its first step in the second functional, once it is predicted to gain under 4 meV more in the first or 8 meV in the second, and that gain is counted. One that runs out of steps may have up to 50 meV left. The size correction (after Kumagai and Oba) uses a static permittivity of 6.7 to 7.2 by axis.", "The remaining notes are on the crystal's structure and ground state.", "The gap of a halide in r²SCAN is typically 25 to 35% too narrow, by our tests."], "caution": "Some of these results are doubtful; see the notes after them.", "structure": {"cell": {"a": 6.074, "c": 15.434}, "sites": [["Sc", "3a", 0, 0, 0], ["Ac", "3b", 0, 0, 0.5], ["F", "18f", 0.0327, 0.4415, 0.7424]], "relaxed_in": "r²SCAN", "starting_structure": "a calculated one from the Alexandria database"}, "values": {"host_band_gap_eV": 9.04, "stable_charges": [1, 0, -1], "transition_levels": [{"charges": "+1/0", "above_valence_band_eV": 7.26, "below_conduction_band_eV": 1.77}, {"charges": "0/-1", "above_valence_band_eV": 8.24, "below_conduction_band_eV": 0.79}], "formation_energy_with_fermi_level_at_valence_band_top_eV": {"+1": -6.24, "0": 1.03, "-1": 9.27}, "formation_energy_with_fermi_level_in_mid_gap_eV": -1.72, "growth_for_these_energies": {"favours_the_defect": "most", "chemical_potentials_from_elements_at_0_K_eV": {"F": -5.67}, "in_equilibrium_with": ["the phases into which the crystal would decompose, in its place", "elemental Sc", "solid ScF₃ from the Materials Project"]}, "opposite_growth": {"chemical_potentials_from_elements_at_0_K_eV": {"F": -1.09}, "in_equilibrium_with": ["the phases into which the crystal would decompose, in its place", "F₂ gas at 1000 K and 1 bar"], "adds_to_formation_energy_eV": 4.58}, "unpaired_electrons": {"+1": 0, "0": 1, "-1": 0}, "capture_of_a_carrier": {"charge_before": 0, "captures": "hole", "zero_phonon_line_eV": 7.26, "relaxation_energy_eV": 1.79, "mean_phonon_energy_meV": 41, "huang_rhys_factor": null, "classical_barrier_to_nonradiative_capture_eV": 4.2, "emission_peak_if_radiative_eV": 5.48, "emission_width_at_300_K_eV": 0.78}}, "ground_state": {"method": "r²SCAN", "program": "our DFT code", "energy_above_hull_meV_per_atom": 115, "magnetic_order": "none"}, "notes_on_the_results": {"notes": ["Aligned by the mean electrostatic potential, HSE06's valence-band top lies 1.04 eV below r²SCAN's, and its conduction-band bottom 0.19 eV above r²SCAN's, whose gap is 7.80 eV with the supercell's settings. These values leave out spin–orbit coupling, which narrows the ground state's gap by 0.09 eV. Unless it is said below, a deep level stays put while those edges move, so its depth changes by that edge's shift.", "At a charge of +1, its nearest Sc (at first 2.02 Å away) moves about 0.3 Å outwards, and its nearest Ac (at first 2.42 Å away) moves about 0.4 Å outwards. At a charge of 0, with one unpaired electron and 64% of the atoms' spin on one Sc, its nearest Sc (at first 2.02 Å away) moves about 0.1 Å inwards, and its nearest Ac (at first 2.42 Å away) moves about 0.1 Å inwards. At a charge of −1, its nearest Sc (at first 2.02 Å away) moves by under 0.05 Å on average, and its nearest Ac (at first 2.42 Å away) moves about 0.3 Å inwards.", "These energies put the crystal 115 meV per atom above its competing phases of other formulas, so it is taken as level with them, which narrows the chemical potentials' range or fixes them.", "At a charge of 0 the defect can capture a hole from the valence-band top, which frees 7.26 eV. The atoms then move, by 11.5 amu^½ Å in mass-weighted distance, and give 1.79 eV to phonons, so the emission peaks at 5.48 eV. Of that relaxation, 0.67 eV is the correction for the cell's size, mostly for the ions' polarisation beyond it. The motion and its forces are only those within the cell. By the forces that set off that motion, the phonons' mean energy is 41 meV, and so the Huang–Rhys factor is 44. That makes the band 0.64 eV wide at half its height in the cold, and 0.78 eV at 300 K. The two states' parabolas cross 4.2 eV up, which is the classical barrier to capture without light. Any error in HSE06's gap passes into these energies. Stiff modes rule the phonons' mean energy, and far softer ones the atoms' motion, so that Huang–Rhys factor can't be trusted. The hole is taken from its band's edge, though by this method it first traps itself in this crystal, by 2.25 eV, which would lower the zero-phonon line by as much. In our tests in GaN, this method's emission peaks were 0.15 to 0.9 eV too low.", "F₂ is taken as no richer than at 1000 K and 1 bar, and all else is at 0 K. With the Fermi level less than 6.24 eV above the valence-band top its energy is below zero, so it would form until it had pushed the Fermi level back. No growth is in equilibrium with so unstable a crystal. Its own atoms' chemical potentials are on average 0.12 eV higher than those that are used, and one element's may be many times that, which would shift the formation energies, but not the levels.", "By this method, the last electron at a charge of −1 is bound hardly more deeply, if at all, than one that traps itself in the perfect crystal, which gains 1.68 eV with its self-interaction avoided. So it may belong or pass to the host, and that charge may not be stable. HSE06 often makes so wide a gap too narrow, by a few tenths of an eV or, in the widest, by over 2 eV, so levels may lie further from one edge or both than is given, and one just inside the true gap may be missed. The edges' error also passes into the formation energies of charged states, and of those with a shallow or localised carrier."]}, "run_times": {"this_property": ["Our DFT code, r²SCAN single point (8 atoms, 4×4×4 k-mesh): 4 s on 4 vCPUs (AMD EPYC).", "Our DFT code, HSE06 single point with band energies (8 atoms, 3×3×3 k-mesh, bands at 4 k-points): 77 s on 16 vCPUs (Intel Xeon).", "Our DFT code, r²SCAN single point with band energies (8 atoms, 5×5×5 k-mesh, bands at 4 k-points): 10 s on 4 vCPUs (AMD EPYC).", "Our DFT code, r²SCAN DFPT Γ-point phonons, permittivity and Born charges with their ground state (8 atoms, 4×4×4 k-mesh): 92 s on 16 vCPUs (Intel Xeon).", "pydefect, finite-size charge corrections, 8 runs: 2 to 3 s each on 4 vCPUs, summing to 20 s.", "Its runs, timed or not, include those on the perfect crystal, and any on an element, but not those behind its hull of competing phases."]}}